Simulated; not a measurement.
{"formula": "Sr4Bi2N", "space_group": "Cmmm", "property": "optical response and colour of a metal", "method": {"name": "r²SCAN+rVV10", "program": "dft", "known_error": "In our tests on 21 metals, its reflectance near 633 nm missed the measured one by 4 percentage points in the median, but by 19 to 28 in copper, TiN and AuAl₂, and in an earlier test by 38 in VN."}, "notes": ["The spectrum is that of independent particles, without local fields or spin–orbit coupling. The free electrons' damping isn't calculated, but taken as 0.1 eV. The transitions between bands are smeared by 0.1 eV, and their lifetimes, which would smooth peaks and dips, are left out.", "A reflectance is a flat surface's at normal incidence, and the colour is that of its mirror reflection in daylight. They and ε are means over polarisations. The film is free-standing and has that mean ε, and the sunlight is AM1.5G. The sphere is far smaller than the wavelength, and a value for a range is a mean over photon energy. The dip is the lowest clear local minimum from 390 to 750 nm, and its place is only rough.", "The lowest plasmon is taken as the first energy at which ε₁ rises through zero with an ε₂ under 2, or under 5 if that zero is sharp. The strongest peak of energy loss can lie far higher. Over 8 eV ε₁ often grazes zero, so the plasmon can be many eV wide, and another zero could have counted. Its energy hasn't been tested against measurement."], "values": {"unscreened_plasma_energy_of_free_electrons_eV": 2.27, "least_unscreened_plasma_energy_over_polarisations_eV": 1.63, "polarisation_of_plasmon_and_onset": "along b", "lowest_plasmon_eV": 9.78, "interband_onset_eV": null, "reflectance_percent": {"450 nm": 32, "550 nm": 26, "633 nm": 20, "650 nm": 20}, "permittivity_at_633_nm": {"ε1": 6.4, "ε2": 2.9}, "dip_in_reflectance": {"wavelength_nm": 650, "reflectance_percent": 20}, "interband_ε2": {"0.5 eV": 11, "0.75 eV": 11, "1 eV": 4.6, "1.25 eV": 3.6, "1.5 eV": 4.1, "2 eV": 2.8, "3 eV": 7.9, "5 eV": 6.4}, "colour_CIELAB": {"L*": 58, "a*": -4, "b*": -9, "C*": 10}, "sunlight_absorbed_by_an_opaque_piece_percent": 69, "daylight_through_a_10_nm_film_percent": 62, "width_of_hyperbolic_range_eV": 0.17, "absorption_of_a_small_sphere_in_water_um2_per_um3": {"400 to 700 nm": 8.3, "700 to 1350 nm": 9.4}, "mean_interband_ε2_from_800_to_2500_nm": 6.7}, "structure": {"cell": {"a": 5.277, "b": 16.115, "c": 5.018}, "sites": [["Sr", "2a", 0, 0, 0], ["Sr", "2c", 0.5, 0, 0.5], ["Sr", "4i", 0, 0.3385, 0], ["Bi", "4j", 0, 0.1506, 0.5], ["N", "2b", 0.5, 0, 0]], "relaxed_in": "r²SCAN+rVV10", "starting_structure": "a calculated one from the Alexandria database"}, "ground_state": {"method": "r²SCAN+rVV10", "program": "dft", "energy_above_hull_meV_per_atom": 104, "magnetic_order": "none"}, "notes_on_the_results": {"notes": ["The free electrons' plasma energy is 2.27 eV (2.2 along a, 2.8 along b and 1.6 along c). The plasmon is given for light polarised along b, where the crystal conducts best. That polarisation's ε₁ first rises through zero at 1.44 eV, but with an ε₂ of 4.5 that is too damped to count as a plasmon. With such a loss a zero counts only if its width is under a fifth of its energy, and this one's width is 1.41 eV. The lowest zero that is sharp, or has little loss, is the plasmon at 9.78 eV.", "Up to 8 eV, the mean ε₂ of the transitions between bands has a local peak of 13 at 3.9 eV. For light polarised along b, the ε₂ of the transitions between bands is already over 1 at 0.3 eV, the lowest energy that is looked at, so no onset is given. A clear window, in which it stays under 1 just above the plasmon, is looked for only where the plasmon lies under 5 eV.", "At 633 nm, by axis, ε is 5.6 + 2.3i along a, 3.0 + 1.9i along b and 10 + 4.6i along c. Depending on the polarisation, it reflects 19% along a, 12% along b and 31% along c, a contrast of 19 points.", "Between 0.5 and 5 eV, a small sphere of it in water absorbs with its most prominent peak at 1.23 eV, where its cross-section for each volume is 12 μm² per μm³ and ε is −2.7 + 4.7i for the polarisation that absorbs most. By 5 eV that cross-section has risen further, to 77. The sphere's plasmon needs ε₁ near −3.5 and a small ε₂.", "From 0.85 eV to 1.02 eV the crystal is hyperbolic: ε₁ is negative for one polarisation and positive for another, and in both larger in size than ε₂. The loss matters least at 0.92 eV, where ε is 2.2 + 3.4i along a, −13 + 10i along b and 5.7 + 2.9i along c. Its lower end is set by the negative ε₁, and just beyond it ε is −17 + 18i along b. Its upper end is set by the negative ε₁, and just beyond it ε is −7.9 + 7.9i along b."]}, "run_times": {"this_property": ["r²SCAN+rVV10 single point with independent-particle optics (7 atoms, 270 k-points, 135-point k-mesh for the optics, 116 bands, k·p interpolation between the k-points): 84 s on 4 vCPUs (Intel Xeon)."]}}